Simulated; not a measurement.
{"formula": "CsFePaO5", "space_group": "C2/c", "property": "band gap", "method": {"name": "HSE06, without phonons or spin–orbit coupling, but for the values that name the coupling", "program": "dft", "known_error": "In our tests on 44 magnetic insulators of 3d metals, HSE06 missed the measured gap, mostly an edge of absorption, by 0.7 eV on average, and was usually too wide."}, "notes": ["Whether the gap is direct is judged in the zone of the magnetic cell, which is twice as large as the crystal's primitive cell and folds its bands.", "HSE06 can hold up moments and open a false gap in a compound that is really a metal, as many with one d electron or a mixed valence are.", "That is with the moments along c, and is only an estimate, since a magnet's band edges may be other states in the two methods.", "The remaining notes are on the crystal's structure and ground state.", "Few compounds of Pa have been made, so a missing competing phase is likelier than usual.", "r²SCAN+U can choose the wrong magnetic order, or give one to a crystal that really has none."], "caution": "The crystal's structure or ground state is in some doubt; see the notes after the results.", "structure": {"cell": {"a": 8.12, "b": 10.397, "c": 8.021, "beta": 122.77}, "sites": [["Cs", "4e", 0, 0.3374, 0.25], ["Fe", "4e", 0, 0.6968, 0.25], ["Pa", "4a", 0, 0, 0], ["O", "4e", 0, 0.0655, 0.25], ["O", "8f", 0.0828, 0.1908, 0.6368], ["O", "8f", 0.2013, 0.4156, 0.8582]], "relaxed_in": "r²SCAN+U (U = 2.5 eV on Fe)", "starting_structure": "a calculated one from the Alexandria database"}, "values": {"band_gap_eV": 1.68, "gap_type": "indirect, but nearly direct", "least_direct_gap_eV": 1.69, "band_gap_with_spin_orbit_eV": 1.52, "sizes_of_the_largest_moments_within_atomic_spheres_μB": {"Fe": 3.12}}, "ground_state": {"method": "r²SCAN+U", "program": "dft", "energy_above_hull_meV_per_atom": 162, "band_gap_eV": 0.54, "band_gap_with_spin_orbit_eV": 0.38, "magnetic_order": "antiferromagnetic"}, "notes_on_the_results": {"notes": ["The gap with spin–orbit coupling is HSE06's, less the 0.16 eV that the coupling takes from the gap in r²SCAN+U on this structure.", "The coupling changes the ground state's gap by at most a third, and on average narrows its direct gaps by under a third of the least one, so the bands are taken not to be inverted by it.", "The remaining notes are on the crystal's structure and ground state.", "The ground state's band edges weren't searched for again with spin–orbit coupling, so its gap with that may be too wide."]}, "run_times": {"this_property": ["HSE06 single point with band energies (32 atoms, 20 k-points, bands at 7 k-points, spin-polarised): 9.1 min on 32 vCPUs (AMD EPYC)."]}}